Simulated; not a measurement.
{"formula": "YP3O9", "space_group": "Cc", "property": "phonon spectrum", "method": {"name": "harmonic phonons by finite displacements in r²SCAN", "program": "The DFT code for the forces and phonopy 4.13 for the dynamical matrices, with our own scripts for the force constants, their interpolation and the sums", "known_error": "In our tests of r²SCAN on insulators without moments, the highest optical frequency at Γ, without any longitudinal shift, was typically 1.3% from the measured one (91 crystals) and the entropy at 298 K 1.2% (62), with nine in ten within about 6 and 4%, but one soft polar mode was 30% too low. Those tests had phonopy's usual interpolation, and not this one, which hasn't been tested against measurement. It's least sure for the softest sound waves, which it can make too stiff or too soft, and so for the displacements, above all in layers, chains or molecules."}, "notes": ["The force constants are from frozen waves at 6 distinct wavevectors, on a superlattice that is at least 13 Å across.", "The LO–TO splitting is from Born charges and ε∞ found by perturbation theory with r²SCAN.", "The optical frequencies at Γ are without the shift of the longitudinal modes.", "The sums over the modes are given whether or not the crystal survives to each temperature, and leave out anharmonicity and thermal expansion.", "An instability between the calculated wavevectors could be missed, as could a weak one to a uniform strain.", "The Debye temperature is that of a Debye spectrum with the same mean frequency, and can lie far from the usual one, which rests on the sound waves.", "Wavevectors q are in the reciprocal axes of the conventional cell.", "The remaining notes are on the crystal's structure and ground state.", "A real form can lie above another if it is made at high pressure or temperature. DFT can also misrank two forms, as r²SCAN puts rutile above anatase, and hcp Co above bcc.", "The gap in r²SCAN is typically 20 to 30% too narrow, by our tests."], "values": {"has_imaginary_modes": false, "highest_frequency_cm-1": 1327, "optical_frequencies_at_gamma_cm-1": [62, 75, 75, 87, 100, 104, 110, 114, 126, 128, 142, 151, 172, 176, 191, 196, 206, 214, 227, 234, 245, 245, 246, 267, 281, 290, 297, 322, 331, 338, 346, 352, 369, 391, 394, 406, 427, 435, 458, 471, 473, 492, 501, 509, 518, 528, 533, 550, 553, 585, 587, 671, 700, 714, 737, 761, 783, 935, 984, 1005, 1046, 1082, 1085, 1118, 1119, 1127, 1165, 1166, 1197, 1226, 1234, 1234, 1243, 1248, 1324], "highest_longitudinal_frequency_at_gamma_cm-1": 1327, "frequencies_at_zone_boundary_cm-1": {"q = (1/2, 1/2, 1/2)": [42, 55, 63, 69, 73, 80, 83, 90, 107, 111, 123, 125, 133, 136, 154, 170, 175, 189, 194, 206, 218, 221, 229, 232, 241, 259, 272, 281, 289, 293, 331, 335, 342, 347, 355, 358, 396, 401, 422, 426, 438, 440, 480, 491, 496, 502, 508, 510, 526, 529, 550, 560, 590, 593, 679, 684, 727, 733, 773, 777, 953, 958, 1038, 1060, 1088, 1112, 1114, 1123, 1145, 1154, 1180, 1180, 1227, 1233, 1240, 1250, 1302, 1312], "q = (1, 0, 0)": [44, 58, 62, 64, 72, 85, 87, 104, 111, 115, 120, 132, 135, 150, 161, 164, 170, 189, 198, 207, 209, 216, 231, 234, 246, 259, 278, 287, 291, 298, 323, 331, 342, 350, 351, 372, 385, 396, 403, 431, 439, 457, 467, 486, 499, 504, 515, 523, 527, 538, 549, 556, 586, 594, 675, 700, 708, 741, 759, 781, 935, 991, 1015, 1057, 1089, 1111, 1118, 1124, 1139, 1163, 1169, 1190, 1228, 1231, 1236, 1248, 1317, 1323], "q = (1, 0, 1/2)": [45, 45, 68, 68, 79, 79, 85, 85, 111, 111, 127, 127, 139, 139, 169, 169, 185, 185, 201, 201, 219, 219, 232, 232, 244, 244, 282, 282, 293, 293, 334, 334, 338, 338, 358, 358, 391, 391, 421, 421, 442, 442, 486, 486, 498, 498, 508, 508, 544, 544, 557, 557, 586, 586, 682, 682, 730, 730, 772, 772, 963, 963, 1032, 1032, 1104, 1104, 1120, 1120, 1144, 1144, 1184, 1184, 1230, 1230, 1243, 1243, 1321, 1321], "q = (0, 0, 1/2)": [46, 46, 53, 53, 66, 66, 94, 94, 104, 104, 114, 114, 138, 138, 161, 161, 187, 187, 206, 206, 217, 217, 239, 239, 250, 250, 276, 276, 295, 295, 337, 337, 339, 339, 355, 355, 393, 393, 424, 424, 440, 440, 490, 490, 501, 501, 511, 511, 529, 529, 558, 558, 589, 589, 682, 682, 726, 726, 774, 774, 965, 965, 1037, 1037, 1092, 1092, 1116, 1116, 1145, 1145, 1185, 1185, 1235, 1235, 1241, 1241, 1320, 1320], "q = (1/2, 1/2, 0)": [49, 53, 61, 67, 72, 78, 84, 97, 108, 111, 122, 124, 135, 140, 151, 161, 176, 189, 201, 207, 217, 222, 226, 235, 238, 257, 273, 283, 291, 298, 323, 333, 341, 350, 352, 372, 392, 398, 403, 435, 435, 458, 470, 478, 498, 501, 512, 513, 528, 540, 547, 552, 592, 594, 675, 699, 710, 738, 775, 777, 935, 987, 1014, 1078, 1087, 1113, 1120, 1124, 1131, 1163, 1173, 1183, 1227, 1233, 1238, 1247, 1304, 1312]}, "dispersion_cm-1": {"(ζ, 0, 0)": {"ζ = 0": [0, 0, 0, 62, 75, 75, 87, 100, 105, 110, 114, 126, 128, 142, 151, 175, 176, 191, 196, 205, 215, 230, 235, 245, 245, 258, 281, 290, 297, 303, 322, 332, 338, 346, 352, 370, 391, 396, 406, 429, 435, 458, 471, 473, 492, 501, 509, 520, 528, 546, 551, 553, 587, 591, 673, 700, 714, 740, 761, 783, 935, 984, 1005, 1049, 1085, 1118, 1119, 1126, 1142, 1165, 1166, 1201, 1226, 1234, 1236, 1243, 1314, 1324], "ζ = 1/2*": [43, 45, 55, 58, 69, 79, 97, 98, 107, 114, 115, 119, 127, 149, 153, 164, 186, 188, 200, 206, 212, 224, 234, 238, 246, 256, 280, 289, 295, 298, 323, 332, 341, 348, 350, 370, 388, 396, 404, 430, 437, 458, 470, 479, 494, 502, 514, 518, 529, 543, 552, 554, 587, 592, 674, 699, 710, 740, 761, 781, 935, 987, 1010, 1053, 1087, 1115, 1118, 1125, 1139, 1164, 1167, 1195, 1227, 1234, 1236, 1245, 1316, 1324], "ζ = 1": [44, 58, 62, 64, 72, 85, 87, 104, 111, 115, 120, 132, 135, 150, 161, 164, 170, 189, 198, 207, 209, 216, 231, 234, 246, 259, 278, 287, 291, 298, 323, 331, 342, 350, 351, 372, 385, 396, 403, 431, 439, 457, 467, 486, 499, 504, 515, 523, 527, 538, 549, 556, 586, 594, 675, 700, 708, 741, 759, 781, 935, 991, 1015, 1057, 1089, 1111, 1118, 1124, 1139, 1163, 1169, 1190, 1228, 1231, 1236, 1248, 1317, 1323]}, "(0, ζ, 0)": {"ζ = 0": [0, 0, 0, 62, 75, 75, 88, 100, 104, 110, 114, 126, 128, 142, 151, 172, 177, 191, 197, 209, 214, 227, 234, 245, 245, 267, 276, 282, 294, 297, 323, 331, 338, 346, 352, 369, 394, 401, 406, 427, 438, 459, 471, 473, 492, 509, 518, 524, 533, 539, 550, 554, 585, 588, 671, 708, 715, 737, 761, 783, 935, 986, 1046, 1047, 1082, 1112, 1118, 1127, 1137, 1165, 1170, 1197, 1226, 1234, 1235, 1248, 1287, 1327], "ζ = 1/2*": [45, 52, 57, 73, 76, 78, 84, 89, 108, 112, 117, 125, 138, 144, 152, 173, 177, 188, 190, 204, 205, 225, 234, 236, 245, 251, 271, 284, 291, 300, 323, 334, 343, 347, 355, 372, 392, 399, 402, 434, 436, 458, 470, 478, 496, 505, 510, 515, 529, 537, 546, 555, 591, 594, 675, 699, 709, 737, 774, 777, 935, 987, 1015, 1076, 1090, 1112, 1114, 1129, 1131, 1163, 1173, 1183, 1227, 1233, 1234, 1251, 1303, 1311], "ζ = 1": [44, 58, 62, 64, 72, 85, 87, 104, 111, 115, 120, 132, 135, 150, 161, 164, 170, 189, 198, 207, 209, 216, 231, 234, 246, 259, 278, 287, 291, 298, 323, 331, 342, 350, 351, 372, 385, 396, 403, 431, 439, 457, 467, 486, 499, 504, 515, 523, 527, 538, 549, 556, 586, 594, 675, 700, 708, 741, 759, 781, 935, 991, 1015, 1057, 1089, 1111, 1118, 1124, 1139, 1163, 1169, 1190, 1228, 1231, 1236, 1248, 1317, 1323]}, "(0, 0, ζ)": {"ζ = 0": [0, 0, 0, 62, 75, 75, 87, 100, 105, 110, 116, 126, 128, 142, 152, 175, 176, 191, 196, 205, 214, 232, 243, 245, 245, 252, 277, 281, 290, 299, 322, 331, 338, 346, 352, 370, 391, 397, 407, 429, 435, 458, 473, 488, 501, 507, 509, 518, 528, 539, 552, 553, 587, 591, 672, 700, 714, 738, 763, 783, 958, 984, 1005, 1052, 1085, 1104, 1119, 1119, 1128, 1165, 1166, 1197, 1234, 1234, 1240, 1243, 1314, 1324], "ζ = 1/4*": [29, 30, 43, 60, 70, 70, 86, 91, 104, 113, 115, 121, 139, 144, 151, 165, 177, 191, 199, 211, 215, 225, 240, 243, 248, 251, 275, 280, 291, 298, 328, 333, 340, 344, 351, 364, 391, 397, 412, 433, 433, 449, 484, 488, 501, 506, 507, 517, 528, 535, 555, 556, 587, 591, 674, 693, 718, 734, 767, 780, 959, 975, 1019, 1049, 1087, 1100, 1117, 1118, 1134, 1155, 1175, 1194, 1234, 1235, 1240, 1242, 1316, 1323], "ζ = 1/2": [46, 46, 53, 53, 66, 66, 94, 94, 104, 104, 114, 114, 138, 138, 161, 161, 187, 187, 206, 206, 217, 217, 239, 239, 250, 250, 276, 276, 295, 295, 337, 337, 339, 339, 355, 355, 393, 393, 424, 424, 440, 440, 490, 490, 501, 501, 511, 511, 529, 529, 558, 558, 589, 589, 682, 682, 726, 726, 774, 774, 965, 965, 1037, 1037, 1092, 1092, 1116, 1116, 1145, 1145, 1185, 1185, 1235, 1235, 1241, 1241, 1320, 1320]}}, "density_of_states": {"bin_width_cm-1": 100, "percent_of_modes": [10, 14, 14, 10, 9, 11, 3, 5, 0, 3, 4, 9, 5, 2]}, "mean_frequency_cm-1": 524, "mean_frequency_by_element_cm-1": {"Y": 188, "P": 647, "O": 521}, "debye_temperature_of_the_mean_frequency_K": 1006, "widest_gap_cm-1": 152, "branch_groups": [{"branches": 30, "range_cm-1": [0, 304], "kinetic_energy_percent": {"O": 67, "Y": 19, "P": 15}}, {"branches": 6, "range_cm-1": [322, 373], "kinetic_energy_percent": {"O": 87, "P": 10}}, {"branches": 6, "range_cm-1": [385, 459], "kinetic_energy_percent": {"O": 88, "P": 11}}, {"branches": 10, "range_cm-1": [467, 560], "kinetic_energy_percent": {"O": 66, "P": 33}}, {"branches": 2, "range_cm-1": [585, 594], "kinetic_energy_percent": {"O": 74, "P": 25}}, {"branches": 4, "range_cm-1": [671, 741], "kinetic_energy_percent": {"P": 54, "O": 45}}, {"branches": 2, "range_cm-1": [759, 783], "kinetic_energy_percent": {"P": 72, "O": 28}}, {"branches": 2, "range_cm-1": [935, 991], "kinetic_energy_percent": {"O": 84, "P": 16}}, {"branches": 10, "range_cm-1": [1005, 1201], "kinetic_energy_percent": {"O": 79, "P": 21}}, {"branches": 4, "range_cm-1": [1226, 1252], "kinetic_energy_percent": {"O": 56, "P": 43}}, {"branches": 2, "range_cm-1": [1287, 1327], "kinetic_energy_percent": {"O": 58, "P": 42}}], "zero_point_energy_meV_per_atom": 97.5, "vibrational_free_energy_meV_per_atom": {"50 K": 97, "100 K": 96, "200 K": 87, "298 K": 72, "600 K": -3, "1000 K": -152}, "vibrational_entropy_J_per_K_mol_atoms": {"50 K": 1.7, "100 K": 5.0, "200 K": 11.5, "298 K": 17.0, "600 K": 30.0, "1000 K": 41.4}, "isochoric_heat_capacity_J_per_K_mol_atoms": {"50 K": 3.0, "100 K": 6.8, "200 K": 12.2, "298 K": 15.7, "600 K": 21.1, "1000 K": 23.3}, "isochoric_specific_heat_at_298_K_J_per_g_K": 0.626, "mean_on_site_force_constant_N_per_m": {"Y": 251, "P": 1048, "O": 395}, "rms_displacement_along_one_axis_at_298_K_Å": {"Y": 0.089, "P": 0.093, "O": 0.13}, "rms_displacement_along_one_axis_at_0_K_Å": {"Y": 0.038, "P": 0.043, "O": 0.065}, "rms_displacement_by_axis_at_298_K_Å": {"Y": {"a": 0.082, "b": 0.09, "c": 0.088}, "P": {"a": 0.09, "b": 0.091, "c": 0.091}, "O": {"a": 0.127, "b": 0.129, "c": 0.13}}}, "structure": {"cell": {"a": 14.229, "b": 6.743, "c": 10.078, "beta": 127.59}, "sites": [["Y", "4a", 0, 0.2332, 0], ["P", "4a", 0.152, 0.4114, 0.8349], ["P", "4a", 0.2573, 0.0822, 0.7735], ["P", "4a", 0.3469, 0.3949, 0.6623], ["O", "4a", 0.068, 0.3181, 0.8579], ["O", "4a", 0.1026, 0.4898, 0.1725], ["O", "4a", 0.1363, 0.013, 0.6322], ["O", "4a", 0.2288, 0.4285, 0.4777], ["O", "4a", 0.2505, 0.2529, 0.8774], ["O", "4a", 0.3175, 0.1855, 0.7002], ["O", "4a", 0.3438, 0.0665, 0.3966], ["O", "4a", 0.3603, 0.4527, 0.2798], ["O", "4a", 0.4487, 0.3689, 0.6582]], "relaxed_in": "r²SCAN", "starting_structure": "a calculated one from the Materials Project"}, "ground_state": {"method": "r²SCAN", "program": "dft", "energy_above_hull_meV_per_atom": 12, "magnetic_order": "none"}, "notes_on_the_results": {"notes": ["For the interpolation, each force constant, apart from the dipoles' part, which is summed by Ewald's method, is shared among its pair's periodic images, with weights that fall as the seventh power of their distance, and the shares are then adjusted to meet Born and Huang's conditions of rotational invariance and zero stress. That leaves the modes at the superlattice's own wavevectors as they were calculated.", "The zone's boundary is listed only where a wave doubles the cell. The softest mode there has 58% of its kinetic energy on O, 22% on P and 20% on Y. O moves furthest.", "The dispersion's lines are in the reciprocal axes of the conventional cell, and run from Γ up to the wave that doubles the primitive cell. A point with * is interpolated, which is least sure for the lowest branches, and can make a real mode imaginary, or an imaginary one real. At ζ = 0 the longitudinal modes have their shift for that direction.", "The remaining notes are on the crystal's structure and ground state.", "The crystal lies 12 meV per atom above another structure of this formula, a measured one (COD 1533452) in space group P2_1/m."]}, "run_times": {"this_property": ["r²SCAN single point (26 atoms, 32 k-points): 31 s on 4 vCPUs (AMD EPYC).", "r²SCAN single point, 351 runs: from 7 s (26 atoms, 32 k-points) to 31 s (52 atoms, 16 k-points) on 16 vCPUs, summing to 97 min.", "r²SCAN DFPT permittivity and Born charges with their ground state (26 atoms, 30 k-points, further k-points of its own for the field's response): 83 s on 4 vCPUs (AMD EPYC).", "phonopy, phonon spectrum and thermal properties from given force constants (26 atoms): 11 s on 4 vCPUs (AMD EPYC).", "phonopy, phonon spectrum and thermal properties from given force constants (26 atoms): 64 s on 1 vCPU (Intel Xeon).", "phonopy, phonon density of states from given force constants (26 atoms): 25 s on 1 vCPU (Intel Xeon).", "phonopy, phonon dispersion from given force constants (26 atoms): 1 s on 1 vCPU (Intel Xeon).", "Together these used 26 vCPU-hours."]}}